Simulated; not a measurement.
{"film": "amorphous In–Ga oxide (In:Ga = 1:2)", "defect": "an oxygen vacancy", "method": "Plane-wave PAW DFT in VASP 6.6.1, with the potentials In_d, Ga_d_GW, Zn, O and H, at 450 eV, in a periodic amorphous cell of about 72 metal atoms, made self-consistent at the one k-point (¼, ¼, ¼). Each run begins with a rough one in PBEsol, which in a charged cell gives a BRMIX warning, as it starts from neutral atoms. Every run is a single point at a structure that r²SCAN relaxed in our DFT code, in a cell that a learned potential had quenched. A defect's structure is a minimum from a search about one site. It needn't be the lowest there, nor its charge the stable one. The cell has one defect for about 100 O, and a uniform background cancels any charge. Its O are matched to the perfect film's by the least movement, which also names any vacant site, and a distance from the defect is from the nearest of that site and its H. r²SCAN and LAK are meta-GGAs, and HSE06 is a screened hybrid. A quadrupole coupling, as NMR sees it, is C_Q = eQV_zz/h, where V_zz is the largest principal value in size of the electric field gradient at the nucleus, with the atoms at rest and no spin. η is that tensor's asymmetry, from 0 to 1, and near 1 the sign of C_Q means little. Q is 2.85783 for ²H, −25.58 for ¹⁷O, 772 for ¹¹⁵In, 107 for ⁷¹Ga and 122 for ⁶⁷Zn, in mb (Pyykkö, Mol. Phys. 116, 1328, 2018), the last good to 8%. The cores are frozen, so their polarisation is left out. The atoms described are any H, any hydroxyl's O, the nearest metal to any H on metal and, where electrons are trapped, the nearby metal or pair of metals whose spheres gain most s electrons in r²SCAN. Beside an H, those must also match the metals that hold the electrons in our DFT code. If that leaves no O or no metal, the most changed one is added, which is that within 4 Å whose 1s level the defect moves most, up or down. In, Ga and Zn count as bonded to O within 2.65, 2.35 and 2.5 Å, and to H within 2.45, 2.2 and 2.25, and H to O within 1.3.", "film's_making": "The film is modelled by 8 cubic, periodic and stoichiometric cells of 180 atoms, with no surface and no hydrogen of their own. A learned potential cooled each from a melt, at 10 K/ps from 1,900 to 700 K, at no pressure. r²SCAN relaxed the cells to zero pressure, though a cube keeps a shear stress of about 1 GPa, and aged them: it put a vacancy (neutral, and +2) or a proton at each O, or a hydride beside each metal atom, relaxed, undid that and relaxed again, and kept any form that was over 0.04 eV lower with no O–O or metal–metal bond. A wider search can still find lower ones. A sputtered or ALD film isn't made so, and its structure may differ.", "known_errors": "Against PySCF's r²SCAN with all electrons in 11 small molecules, the gradients at In, Ga and Zn were on average 10 to 12% too small with the usual potentials, and 2 to 4% with semicore ones, which free the next s and p shells. With either they were about 4% too small at O, and 3% too large at H. In four cells of amorphous InGaZnO₄, semicore potentials raised In's by 10%, Ga's by 9% and Zn's by 4%. No value here is corrected for that. In five defects' cells with the usual potentials, a cutoff of 600 eV or four k-points moved an element's in r²SCAN by under 1% on average. No larger cell was tried, and no second code has repeated a film.", "lab_check": "Against seven measured couplings of Zn, Ga and O in crystalline oxides and hydroxides, r²SCAN's median miss was 20%, which misses our bar of 15%, LAK's 20% and HSE06's 18%. r²SCAN's were 20 to 26% too small at three Ga, 43% at the one Zn, and up to 17% too large at three O. With semicore potentials, which we tried afterwards, its median miss was 18%. We found none at In or H, or in a film.", "series": "Quadrupole couplings: oxygen vacancies in amorphous In–Ga oxide (In:Ga = 1:2)", "cell": {"name": "cell 7, site 105", "atoms_with_no_defect": "In24 Ga48 O108", "side_Å": 13.11, "film's_density_g/cm³": 5.82}, "charge": "0", "metals_about_the_vacant_site_in_the_perfect_film": "Ga3", "atoms_within_4_Å_of_the_defect_or_described_below,_by_their_numbers_in_this_cell,_xyz_in_Å": "the vacant site: 0.00 0.00 0.00; Ga 68: 1.12 0.66 -0.72; Ga 57: -0.42 -1.41 -0.23; O 86: -2.03 -1.00 0.66; Ga 67: -2.15 0.86 0.77; O 151: -1.43 2.18 -0.32; O 78: -1.24 1.06 2.36; O 87: 2.88 -0.18 -0.08; O 135: 1.42 0.01 -2.53; O 165: 0.56 -2.76 0.74; O 147: 1.40 2.46 -0.97; Ga 56: 2.26 -1.81 0.88; Ga 42: 0.00 -0.14 3.02; O 160: -0.42 -2.33 -1.96; O 142: 1.68 -0.84 2.48; O 144: 1.07 2.40 1.68; Ga 49: 0.01 3.19 0.35; O 84: -1.40 0.17 -3.06; Ga 29: -0.04 -0.95 -3.24; O 124: 2.62 -2.58 -0.97; O 129: -0.81 -1.74 3.33", "nuclei": [{"nucleus": "¹⁷O of atom 144", "is": "the most changed O within 4 Å", "neighbours_(and_how_many_O_each_metal_has)": "Ga at 1.88 Å (5 O), In at 2.06 Å (6 O), In at 2.17 Å (6 O)", "from_the_defect_Å": 3.12, "in_the_perfect_film": "Ga at 1.84 Å (4 O), Ga at 2.08 Å (5 O), In at 2.11 Å (6 O)", "moved_from_there_Å": 0.66, "in_the_perfect_film_in_r²SCAN": {"C_Q_MHz": 4.03, "η": 0.29}, "C_Q_MHz": {"r²SCAN": 3.41, "LAK": 3.24, "HSE06": 3.55}, "η": {"r²SCAN": 0.4, "LAK": 0.4, "HSE06": 0.4}}, {"nucleus": "⁷¹Ga of atom 68", "is": "a metal with a share of the trapped electrons", "neighbours": "O at 1.84, 1.95 and 2.05 Å; nearest metal Ga at 2.63 Å", "from_the_defect_Å": 1.49, "in_the_perfect_film": "O at 1.85, 1.86, 1.98, 2.08 and 2.10 Å; nearest metal Ga at 2.96 Å", "moved_from_there_Å": 0.53, "s_electrons_gained_in_r²SCAN": 0.13, "in_the_perfect_film_in_r²SCAN": {"C_Q_MHz": -28.2, "η": 0.18}, "C_Q_MHz": {"r²SCAN": -32.3, "LAK": -33.6, "HSE06": -33.9}, "η": {"r²SCAN": 0.44, "LAK": 0.42, "HSE06": 0.43}}, {"nucleus": "⁷¹Ga of atom 57", "is": "a metal with a share of the trapped electrons", "neighbours": "O at 1.89, 1.93 and 1.96 Å; nearest metal Ga at 2.63 Å", "from_the_defect_Å": 1.49, "in_the_perfect_film": "O at 1.85, 1.87, 1.88 and 1.89 Å; nearest metal Ga at 2.90 Å", "moved_from_there_Å": 0.42, "s_electrons_gained_in_r²SCAN": 0.08, "in_the_perfect_film_in_r²SCAN": {"C_Q_MHz": -15.8, "η": 0.63}, "C_Q_MHz": {"r²SCAN": 10.4, "LAK": 11.2, "HSE06": 11.0}, "η": {"r²SCAN": 0.06, "LAK": 0.25, "HSE06": 0.08}}], "other_atoms_within_4_Å": {"columns": "the atom (and its neighbours), its distance from the defect in Å, C_Q in MHz in the perfect film in r²SCAN, the same here in r²SCAN, LAK and HSE06, and η here in r²SCAN", "rows": ["O 86 (Ga3) 2.36 6.16 6.36 6.00 6.53 0.41", "Ga 67 (4 O, was 5 O) 2.45 15.6 23.7 23.6 24.2 0.54", "O 151 (InGa2) 2.62 4.17 4.58 4.29 4.75 0.07", "O 78 (InGa2) 2.87 5.20 5.07 4.80 5.25 0.79", "O 87 (InGa3) 2.89 3.76 3.77 3.64 3.82 0.74", "O 135 (In2Ga2) 2.90 -1.53 0.98 0.88 1.04 0.30", "O 165 (In2Ga2) 2.91 3.93 3.55 3.45 3.59 0.78", "O 147 (Ga3, was InGa2) 3.00 -5.13 -5.40 -5.14 -5.58 0.73", "Ga 56 (5 O) 3.02 -10.7 -6.9 -6.9 -7.3 0.10", "Ga 42 (4 O) 3.02 23.2 21.6 21.6 22.3 0.53", "O 160 (InGa3) 3.07 3.30 3.09 2.87 3.20 0.50", "O 142 (Ga3) 3.11 6.42 6.62 6.27 6.76 0.18", "Ga 49 (5 O, was 4 O) 3.21 -15.1 -20.1 -20.5 -20.8 0.26", "O 84 (Ga2) 3.37 -6.94 -6.72 -6.22 -7.02 0.48", "Ga 29 (4 O) 3.38 -21.6 -24.6 -24.7 -25.9 0.26", "O 124 (In3Ga) 3.81 -1.91 1.80 1.66 -1.93 0.96", "O 129 (In2Ga) 3.85 3.59 3.03 2.88 3.19 0.89"]}, "run_times": ["r²SCAN ground state, with core levels and field gradients, in VASP, 2 runs (179 to 180 atoms): 566 to 669 s each on 16 vCPUs (AMD EPYC, Intel Xeon).", "LAK ground state, with core levels and field gradients, in VASP (179 atoms): 871 s on 16 vCPUs (Intel Xeon).", "HSE06 ground state, with core levels and field gradients, in VASP (179 atoms): 3,633 s on 16 vCPUs (AMD EPYC)."]}